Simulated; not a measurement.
{"formula": "CuNbS3", "space_group": "Pnma", "property": "effective masses", "method": {"name": "r²SCAN without spin–orbit coupling or phonons, as the bare bands' conductivity masses, averaged over each edge's carriers at 300 K", "program": "The DFT code and BoltzTraP2 26.3.1"}, "notes": ["A carrier's mass is the harmonic mean over directions.", "The distance to the next band is the least at one k-point, among the states within 0.1 eV of the edge.", "Coordinates of k are in the reciprocal axes of the conventional cell.", "The remaining notes are on the crystal's structure and ground state.", "r²SCAN puts Cu's and Ag's filled d levels too high, so such a compound's gap is typically 0.6 to 1.1 eV too narrow, and can close."], "caution": "Some of these results are doubtful; see the notes after them.", "structure": {"cell": {"a": 9.542, "b": 3.512, "c": 11.926}, "sites": [["Cu", "4c", 0.2287, 0.25, 0.2132], ["Nb", "4c", 0.3944, 0.25, 0.8657], ["S", "4c", 0.277, 0.25, 0.3988], ["S", "4c", 0.4182, 0.25, 0.0986], ["S", "4c", 0.4157, 0.25, 0.6748]], "relaxed_in": "r²SCAN", "starting_structure": "a calculated one from the Open Quantum Materials Database"}, "values": {"electron_mass_mₑ": 1.8, "electron_masses_by_direction_mₑ": {"along b": 0.97, "along a": 1.9, "along c": 6.8}, "electron_density_of_states_mass_mₑ": 3.1, "effective_density_of_conduction_states_at_300_K_per_cm3": 1.4e+20, "conduction_bottom_at": "zone-boundary point k = (0, 0, 0.5)", "distance_to_the_next_conduction_band_eV": 0.0, "hole_mass_mₑ": 1.1, "hole_masses_by_direction_mₑ": {"along a": 0.61, "along b": 1.2, "along c": 6.1}, "hole_density_of_states_mass_mₑ": 2.6, "effective_density_of_valence_states_at_300_K_per_cm3": 1e+20, "valence_top_at": "near k = (0, 0.06, 0)", "distance_to_the_next_valence_band_eV": 0.0}, "ground_state": {"method": "r²SCAN", "program": "dft", "energy_above_hull_meV_per_atom": 0, "magnetic_order": "none"}, "notes_on_the_results": {"notes": ["Two bands meet at the conduction bottom.", "The gap of these bands, 0.51 eV, is well under HSE06's with spin–orbit coupling, 1.01, so their edges may be other states than the real ones, or have other shapes."], "on_the_method": {"known_error": "These bands' gap is far from HSE06's, which our tests don't cover, and a light band's mass can then be off by a factor of two or more."}}, "run_times": {"this_property": ["r²SCAN single point with band energies, 6 runs (20 atoms, 56 k-points): from 11 s (bands at 36 k-points) to 46 s (bands at 320 k-points) on 16 vCPUs (AMD EPYC), summing to 2.6 min.", "r²SCAN single point with band energies (20 atoms, 56 k-points, bands at 1 k-point): 18 s on 4 vCPUs (AMD EPYC).", "BoltzTraP2, band interpolation and Boltzmann transport (20 atoms, 12 bands, 489 irreducible k-points): 12 s on 4 vCPUs (Intel Xeon).", "Together these used 44 vCPU-minutes."]}}